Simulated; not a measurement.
{"material": "Zr₃Si₂ on InGaAs₂(110)", "family": "metallic compounds on III–V and II–VI semiconductors", "design": {"semiconductor": "InGaAs2", "face": "(110)", "contact": "Zr3Si2"}, "name": "Zr₃Si₂ on InGaAs₂(110)", "semiconductor": "InGaAs2", "semiconductor_face": "(110)", "contact": "Zr3Si2", "contact_structure": "U₃Si₂ type", "contact_space_group": "P4/mbm", "spin": "none, so any magnetic order is left out", "terminating_element": null, "segregated_element": null, "method": "Periodic cells of alternating semiconductor and contact, each with two interfaces and its own orientation of the contact, which takes the strain. The learned potential PET-MAD chose each cell's endings and arrangement. Our DFT code then relaxed all but the semiconductor's middle in r²SCAN (PAW, 480 eV). A barrier joins r²SCAN's Fermi level to the bulk's HSE06 band edges through the electrostatic potential in that middle, with spin–orbit coupling in the valence edge. It and the interface energy are means of the cell's two interfaces. The interface energy is against the bulk semiconductor and the strained contact, whose strain energy is the learned potential's, at the chemical potentials given, which are in the middle of any range that is left free, and against the pure element for any added atoms. That with no reservoir has each cell at the potentials that favour it least, of those that the two crystals allow with the difference between the two mixed elements held as given. A relaxation has settled once its forces are under 0.12 eV/Å and the next step promises under 0.03 eV, or once they are under 0.35 eV/Å and two steps have gained under 0.03 eV.", "check_against_measurements": {"summary": "This method failed its comparison with measurements on such contacts. Against 47 published barriers of cleanly laid contacts on III–V crystals, nearly all pure metals and two on an antimony-covered face, it was 0.30 eV off (root mean square), and 0.19 eV too low on average. The difference between two contacts on one crystal was 0.22 eV off, which is worse than the 0.17 eV of predicting none, though the difference between two semiconductors under one metal did beat that. These compounds, the ordered alloys and interface energies are unchecked. So these values are this method's, and aren't known to be a real contact's.", "properties": {}}, "notes": ["arsenic's chemical potential is against its layers as r²SCAN relaxed them, which lie much further apart than in grey arsenic", "every interface is clean and at 0 K; the search lets the outer 3 to 4 Å of each crystal mix, which for a reactive metal can take up most or all of the contact, as that may be only 11 Å thick", "the search is short and can miss the lowest arrangement, and the barriers have no image lowering or band bending", "the k-mesh is shifted to leave out the zone's centre, so states at a band's very edge aren't sampled; a negative barrier means that the Fermi level lies in the band, and its size is rough", "VASP supplied the band edges' small steps from the k-mesh to the true extrema, and the spin–orbit shift", "the two mixed elements' chemical potentials differ as the energies of formation of InAs and GaAs do, or as nearly as the contact allows", "InGaAs₂ is an ordered crystal, which stands for the alloy with equal parts"], "caution": "Some of these results are doubtful; see the notes after them.", "electron_barrier_eV": -0.06, "hole_barrier_eV": 0.58, "hse06_band_gap_eV": 0.52, "interface_energy_J_per_m2": 0.58, "interface_energy_with_no_reservoir_J_per_m2": 1.42, "values_are": "means over the cells", "cells_without_a_result": 0, "barrier_standard_error_eV": 0.16, "barrier_standard_error_is": "from the difference between a cell's two interfaces", "chemical_potentials_against_the_elements_eV": {"In": -0.36, "Ga": -0.49, "As": -0.36, "Zr": -0.78, "Si": -1.17}, "cells": [{"contact_face": "(110)", "contact_strains_percent": [1.6, -2.5], "area_angstrom2": 73.8, "formula": "As36Ga17In15Si16Zr32", "electron_barrier_eV": -0.06, "hole_barrier_eV": 0.58, "interface_energy_J_per_m2": 0.58, "rough_electron_barriers_at_the_semiconductors_upper_and_lower_faces_from_the_field_in_its_middle_eV": [-0.22, 0.1], "k_mesh": [4, 4, 1], "largest_force_eV_per_angstrom": 0.094, "relaxation_settled": true, "thickest_mixed_layer_angstrom": 2.2, "contact_atoms": 48, "contact_atoms_over_3.6_angstrom_from_the_semiconductors": 28, "structure_from_the_learned_potential": {"lattice_angstrom": [[4.154, 5.92, 0.0], [-8.308, 5.92, 0.0], [6.329, 0.12, 35.001]], "species": ["Si", "Si", "Zr", "Zr", "Ga", "Zr", "Zr", "Zr", "Zr", "Zr", "As", "As", "Ga", "As", "Zr", "As", "As", "In", "In", "As", "In", "Ga", "Ga", "As", "As", "Ga", "As", "As", "In", "As", "In", "As", "In", "Ga", "As", "Ga", "As", "Ga", "As", "As", "In", "As", "In", "As", "In", "Ga", "As", "Ga", "As", "Ga", "As", "As", "In", "As", "In", "As", "In", "Ga", "As", "Ga", "As", "Ga", "As", "As", "As", "As", "In", "In", "In", "Ga", "Ga", "Ga", "As", "As", "As", "As", "As", "As", "Zr", "Zr", "Zr", "Zr", "Zr", "Zr", "Zr", "Zr", "Si", "Si", "Si", "Si", "Zr", "Zr", "Si", "Si", "Zr", "Zr", "Si", "Si", "Zr", "Zr", "Zr", "Zr", "Zr", "Zr", "Zr", "Zr", "Si", "Si", "Si", "Si", "Zr", "Zr", "Si", "Si", "Zr", "Zr"], "cartesian_positions_angstrom": [[-5.671, 6.268, -14.102], [-3.637, 9.324, -14.022], [-0.545, 4.935, -13.639], [-2.506, 1.863, -13.595], [0.816, 2.43, -13.164], [-3.698, 4.774, -12.804], [-1.49, 7.926, -12.764], [2.431, 4.557, -12.659], [-4.585, 7.69, -12.124], [-6.884, 4.902, -11.9], [-0.53, 0.846, -11.937], [-1.938, 5.842, -11.268], [0.611, 6.012, -11.169], [-3.558, 2.614, -11.033], [-0.855, 3.338, -10.97], [-5.06, 5.889, -10.264], [-4.232, 10.328, -9.559], [-2.234, 8.484, -9.792], [-6.212, 8.527, -9.558], [0.215, 4.575, -8.983], [-2.78, 3.817, -8.615], [-4.08, 5.858, -7.339], [-4.157, 11.753, -7.361], [-2.028, 7.356, -7.392], [2.144, 7.398, -7.37], [0.096, 6.104, -7.082], [-6.212, 7.189, -7.295], [-4.154, 4.557, -5.193], [-2.077, 8.88, -5.193], [-4.154, 10.478, -5.193], [-6.231, 8.88, -5.193], [0.0, 4.557, -5.193], [-2.077, 2.96, -5.193], [-4.154, 5.92, -3.116], [-2.077, 7.283, -3.116], [-8.308, 5.92, -3.116], [-6.231, 7.283, -3.116], [0.0, 5.92, -3.116], [2.077, 7.283, -3.116], [-4.154, 4.557, -1.038], [-2.077, 8.88, -1.038], [-4.154, 10.478, -1.038], [-6.231, 8.88, -1.038], [0.0, 4.557, -1.038], [-2.077, 2.96, -1.038], [-4.154, 5.92, 1.038], [-2.077, 7.283, 1.038], [-8.308, 5.92, 1.038], [-6.231, 7.283, 1.038], [0.0, 5.92, 1.038], [2.077, 7.283, 1.038], [-4.154, 4.557, 3.116], [-2.077, 8.88, 3.116], [-4.154, 10.478, 3.116], [-6.231, 8.88, 3.116], [0.0, 4.557, 3.116], [-2.077, 2.96, 3.116], [-4.154, 5.92, 5.193], [-2.077, 7.283, 5.193], [-8.308, 5.92, 5.193], [-6.231, 7.283, 5.193], [0.0, 5.92, 5.193], [2.077, 7.283, 5.193], [-4.226, 10.482, 7.182], [0.055, 4.509, 7.204], [-4.035, 4.46, 7.188], [-2.087, 8.961, 7.216], [-6.217, 8.774, 7.322], [-1.967, 2.817, 7.448], [0.374, 5.74, 9.278], [-4.175, 11.481, 9.43], [-4.143, 5.434, 9.408], [-6.196, 6.986, 9.424], [-2.896, 8.859, 9.732], [2.261, 7.273, 9.88], [-1.837, 6.168, 10.336], [-3.938, 3.116, 10.555], [1.06, 3.86, 10.605], [-6.462, 4.917, 11.445], [-4.659, 7.985, 11.461], [0.539, 1.824, 11.996], [2.806, 5.088, 12.066], [-1.484, 7.98, 12.211], [-3.459, 5.065, 12.217], [1.649, 7.974, 12.814], [-0.386, 4.987, 12.843], [-3.538, 9.462, 13.442], [-5.598, 6.469, 13.46], [-2.434, 4.229, 14.618], [-0.359, 7.19, 14.608], [-3.124, 6.947, 14.68], [-5.197, 3.979, 14.7], [-0.426, 2.775, 14.532], [1.655, 5.75, 14.557], [-6.004, 8.976, 14.639], [-3.92, 11.936, 14.662], [-5.598, 6.486, 15.901], [-3.532, 9.438, 15.897], [-0.378, 4.976, 16.344], [-2.467, 2.032, 16.363], [0.629, 2.041, 17.154], [2.704, 4.991, 17.155], [-3.488, 5.018, 17.171], [-1.44, 7.922, 17.162], [-4.56, 7.944, 17.962], [-6.627, 5.002, 17.947], [-1.431, 3.55, 18.45], [0.621, 6.449, 18.432], [-6.612, 7.215, 19.712], [-4.555, 10.153, 19.701], [1.02, 3.954, 19.678], [-1.058, 1.022, 19.679], [-4.559, 5.704, 19.722], [-2.498, 8.739, 19.598], [-1.856, 6.049, 19.812], [0.287, 8.952, 19.603]]}, "structure_relaxed_in_r2scan": {"lattice_angstrom": [[4.154, 5.92, 0.0], [-8.308, 5.92, 0.0], [6.316, 0.15, 35.002]], "species": ["Si", "Si", "Zr", "Zr", "Ga", "Zr", "Zr", "Zr", "Zr", "Zr", "As", "As", "Ga", "As", "Zr", "As", "As", "In", "In", "As", "In", "Ga", "Ga", "As", "As", "Ga", "As", "As", "In", "As", "In", "As", "In", "Ga", "As", "Ga", "As", "Ga", "As", "As", "In", "As", "In", "As", "In", "Ga", "As", "Ga", "As", "Ga", "As", "As", "In", "As", "In", "As", "In", "Ga", "As", "Ga", "As", "Ga", "As", "As", "As", "As", "In", "In", "In", "Ga", "Ga", "Ga", "As", "As", "As", "As", "As", "As", "Zr", "Zr", "Zr", "Zr", "Zr", "Zr", "Zr", "Zr", "Si", "Si", "Si", "Si", "Zr", "Zr", "Si", "Si", "Zr", "Zr", "Si", "Si", "Zr", "Zr", "Zr", "Zr", "Zr", "Zr", "Zr", "Zr", "Si", "Si", "Si", "Si", "Zr", "Zr", "Si", "Si", "Zr", "Zr"], "cartesian_positions_angstrom": [[-5.675, 6.252, -14.142], [-3.622, 9.301, -14.054], [-0.547, 4.908, -13.649], [-2.478, 1.838, -13.558], [0.801, 2.334, -13.18], [-3.695, 4.748, -12.867], [-1.499, 7.913, -12.78], [2.432, 4.548, -12.683], [-4.608, 7.689, -12.146], [-6.865, 4.89, -11.941], [-0.5, 0.839, -11.804], [-2.02, 5.848, -11.235], [0.549, 6.018, -11.231], [-3.579, 2.62, -10.995], [-0.871, 3.377, -11.021], [-5.056, 5.902, -10.304], [-4.229, 10.401, -9.513], [-2.322, 8.505, -9.777], [-6.206, 8.626, -9.618], [0.134, 4.537, -8.962], [-2.764, 3.791, -8.562], [-4.066, 5.838, -7.349], [-4.116, 11.78, -7.36], [-2.042, 7.368, -7.388], [2.143, 7.376, -7.35], [0.078, 6.114, -7.088], [-6.176, 7.218, -7.335], [-4.154, 4.557, -5.193], [-2.077, 8.88, -5.193], [-4.154, 10.478, -5.193], [-6.231, 8.88, -5.193], [0.0, 4.557, -5.193], [-2.077, 2.96, -5.193], [-4.154, 5.92, -3.116], [-2.077, 7.283, -3.116], [-8.308, 5.92, -3.116], [-6.231, 7.283, -3.116], [0.0, 5.92, -3.116], [2.077, 7.283, -3.116], [-4.154, 4.557, -1.038], [-2.077, 8.88, -1.038], [-4.154, 10.478, -1.038], [-6.231, 8.88, -1.038], [0.0, 4.557, -1.038], [-2.077, 2.96, -1.038], [-4.154, 5.92, 1.038], [-2.077, 7.283, 1.038], [-8.308, 5.92, 1.038], [-6.231, 7.283, 1.038], [0.0, 5.92, 1.038], [2.077, 7.283, 1.038], [-4.154, 4.557, 3.116], [-2.077, 8.88, 3.116], [-4.154, 10.478, 3.116], [-6.231, 8.88, 3.116], [0.0, 4.557, 3.116], [-2.077, 2.96, 3.116], [-4.154, 5.92, 5.193], [-2.077, 7.283, 5.193], [-8.308, 5.92, 5.193], [-6.231, 7.283, 5.193], [0.0, 5.92, 5.193], [2.077, 7.283, 5.193], [-4.233, 10.441, 7.174], [0.064, 4.51, 7.168], [-4.038, 4.546, 7.241], [-2.045, 8.996, 7.18], [-6.228, 8.742, 7.341], [-1.981, 2.85, 7.446], [0.438, 5.769, 9.234], [-4.279, 11.365, 9.453], [-4.245, 5.536, 9.483], [-6.43, 7.033, 9.463], [-2.723, 8.551, 9.687], [2.278, 7.307, 9.821], [-1.8, 6.126, 10.328], [-3.92, 3.131, 10.561], [0.993, 3.91, 10.643], [-6.501, 4.86, 11.409], [-4.68, 8.004, 11.387], [0.564, 1.839, 12.055], [2.824, 5.079, 12.096], [-1.493, 7.962, 12.253], [-3.484, 5.104, 12.225], [1.644, 7.992, 12.781], [-0.381, 4.99, 12.867], [-3.554, 9.442, 13.426], [-5.606, 6.462, 13.432], [-2.441, 4.234, 14.599], [-0.349, 7.192, 14.615], [-3.123, 6.942, 14.664], [-5.204, 3.971, 14.686], [-0.432, 2.772, 14.545], [1.659, 5.757, 14.562], [-6.011, 8.982, 14.641], [-3.913, 11.929, 14.634], [-5.602, 6.488, 15.889], [-3.533, 9.434, 15.893], [-0.381, 4.973, 16.327], [-2.476, 2.046, 16.363], [0.627, 2.043, 17.165], [2.71, 5.002, 17.152], [-3.506, 5.022, 17.164], [-1.455, 7.93, 17.151], [-4.567, 7.949, 17.955], [-6.639, 5.01, 17.935], [-1.43, 3.538, 18.44], [0.626, 6.443, 18.408], [-6.606, 7.216, 19.725], [-4.549, 10.15, 19.673], [1.029, 3.962, 19.682], [-1.06, 1.009, 19.667], [-4.563, 5.717, 19.715], [-2.502, 8.731, 19.59], [-1.862, 6.047, 19.73], [0.269, 8.961, 19.597]]}}], "notes_on_the_results": {"notes": ["in cell 1 the two interfaces together are rich in the semiconductor's anions, as the search could choose among a face's endings and add atoms; a real contact with fewer to draw on could have another barrier", "at electron barriers under 0.17 eV the Fermi level is inside r²SCAN's own conduction band, whose electrons may hold the barrier up", "in its cell the two crystals have mixed, so the interface isn't abrupt: the barrier there is that of the mixed layer found, and not of the contact's own crystal and face, and the interface energy includes the heat of that reaction, as far as this thin cell and short search let it go", "the search could add or remove atoms at the chemical potentials given, as if from a reservoir, and the interface energy includes what that gained; had the two crystals been their only source, with pure elements left over or the alloy's proportions shifted, the same cells would give 1.42 J/m², or less if those elements reacted in turn", "the calculated gap is 0.2 to 0.4 eV narrower than the measured one"]}, "run_times": ["structure search with the learned potential PET-MAD (116 atoms): 390 s on 16 vCPUs (Intel Xeon).", "r²SCAN relaxation in our DFT code (116 atoms): 205 s on 16 vCPUs (Intel Xeon).", "r²SCAN single point in our DFT code (116 atoms): 1,184 s on 16 vCPUs (Intel Xeon)."]}